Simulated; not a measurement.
{"formula": "Na3VOS3", "space_group": "Cmc2_1", "property": "surface energy and band edges", "of": {"face": "(1 0 0)", "termination": "Na, with S at 0.16 Å beneath it as cut"}, "method": {"name": "r²SCAN on a slab, with HSE06 for the band edges that are marked so", "program": "dft", "known_error": "In our tests on ten faces, ionisation energies were on average 0.4 eV off in HSE06 and 0.8 in r²SCAN, and up to 1.1 and 1.7 too low (MgO), and seven faces' affinities 0.3 and 0.4 eV off on average, and up to 0.9 and 1.2; the surface energy is untested."}, "notes": ["The band edges are the crystal's own, and leave out the face's states in the gap.", "The cut breaks 17.2 Na–S (2.83 to 3.19 Å) bonds per nm², for the two new faces together.", "The slab is bare and stoichiometric. A learned potential (PET-OMat) chose its cut and starting positions, from which r²SCAN relaxed it, with its middle held. A reconstruction may have been missed.", "The remaining notes are on the crystal's structure and ground state.", "In our tests on thirteen oxides of pentavalent V, the gap in r²SCAN was from 13% narrower than the measured one to 30% wider, and more often wider."], "values": {"surface_energy_J_per_m2": 0.26, "ionisation_energy_eV": 5.61, "electron_affinity_eV": 3.43, "ionisation_energy_hse06_eV": 5.96, "electron_affinity_hse06_eV": 3.09, "gap_at_face_eV": 2.07, "filled_surface_states_above_valence_top_eV": 0.11, "tensile_surface_stress_averaged_over_directions_N_per_m": 0.2, "outer_atoms_move_out_from_slab_middle_A": {"Na": -0.23}}, "structure": {"cell": {"a": 9.652, "b": 11.871, "c": 5.87}, "sites": [["Na", "4a", 0, 0.1186, 0], ["Na", "8b", 0.2065, 0.3794, 0.02], ["V", "4a", 0, 0.2965, 0.419], ["O", "4a", 0, 0.3014, 0.1374], ["S", "4a", 0, 0.1187, 0.5158], ["S", "8b", 0.1895, 0.376, 0.5344]], "relaxed_in": "r²SCAN", "starting_structure": "a measured one from the Crystallography Open Database", "slab": {"atoms": 80, "thickness_A": 24.1, "surface_cell": {"a": 5.87, "b": 11.87, "gamma": 90.0}}}, "ground_state": {"method": "r²SCAN", "program": "dft", "energy_above_hull_meV_per_atom": 0, "magnetic_order": "none"}, "run_times": {"this_property": ["The learned potential PET-OMat, first guess at the structure, which DFT may not use (16 atoms): 14 s on 4 vCPUs (AMD EPYC).", "The learned potential PET-OMat, screening and relaxations of candidate slabs, 3 runs (at most 128 atoms): from 74 s (1 face) to 7.7 min (12 faces) on 16 vCPUs (AMD EPYC), summing to 11 min.", "r²SCAN relaxation in a fixed cell, 6 runs (cell with vacuum): from 14 s (32 atoms, 6 k-points, 4 steps) to 38 s (80 atoms, 6 k-points, 4 steps) on 16 vCPUs (AMD EPYC), summing to 2.4 min.", "r²SCAN single point, 7 runs: from 16 s (16 atoms, 40 k-points) to 41 s (32 atoms, 12 k-points, cell with vacuum) on 4 vCPUs (AMD EPYC), summing to 3.0 min.", "r²SCAN single point, 5 runs (cell with vacuum): from 15 s (32 atoms, 12 k-points) to 32 s (80 atoms, 8 k-points) on 16 vCPUs (AMD EPYC), summing to 99 s.", "r²SCAN single point with band energies, 3 runs (cell with vacuum): from 37 s (48 atoms, 12 k-points, bands at 22 k-points) to 72 s (80 atoms, 8 k-points, bands at 18 k-points) on 16 vCPUs (AMD EPYC), summing to 2.5 min.", "r²SCAN single point with band energies (16 atoms, 36 k-points, bands at 1 k-point): 14 s on 4 vCPUs (AMD EPYC).", "HSE06 single point with band energies (16 atoms, 36 k-points, bands at 1 k-point): 22 s on 16 vCPUs (AMD EPYC).", "HSE06 single point, 3 runs (6 k-points, cell with vacuum): from 40 s (32 atoms) to 1.7 min (48 atoms) on 16 vCPUs (AMD EPYC), summing to 3.2 min.", "Together these used 5.8 vCPU-hours.", "These runs were for 3 cuts of its faces together."]}}